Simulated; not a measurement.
{"formula": "RhTe6Br3", "space_group": "R-3c", "property": "dielectric response", "method": {"name": "r²SCAN perturbation theory for the field, and r²SCAN+rVV10 finite displacements for the vibrations, at 0 K", "program": "dft"}, "notes": ["In our tests on crystals that have gaps under 1.5 eV and no Pb or Bi, the electronic permittivity was up to 40% off.", "The indices and the reflectance, at normal incidence, hold well below the gap and above the vibrations, and the polarisability is by Clausius and Mossotti's relation. A single permittivity is a mean over directions, and the single index and the reflectance follow from the mean electronic permittivity. The principal indices are listed lowest first, and the birefringence is their spread.", "Tensors have x along a and y in the plane of a and b, and a Born tensor is that of the atom at its site's listed position, with a row for each direction of the field.", "The listed frequencies are harmonic, at Γ and transverse, with each degenerate set given once. Stability away from Γ wasn't calculated.", "The values leave out spin–orbit coupling.", "The remaining notes are on the crystal's structure and ground state.", "In our tests on compounds of Rh, Ir, Pd, Pt or Au with oxygen or a halogen, the gap in r²SCAN+rVV10 was typically 30 to 50% narrower than HSE06's, which may itself be too wide.", "With spin–orbit coupling a gap in r²SCAN+rVV10 is usually too narrow, so it needn't be nearer the real one than the gap without."], "caution": "The crystal's structure or ground state is in some doubt; see the notes after the results.", "structure": {"cell": {"a": 14.77, "c": 9.807}, "sites": [["Rh", "6a", 0, 0, 0.25], ["Te", "36f", 0.0742, 0.1718, 0.0942], ["Br", "18e", 0.7304, 0, 0.25]], "relaxed_in": "r²SCAN+rVV10", "starting_structure": "a calculated one from the Materials Project"}, "values": {"static_permittivity": 22.1, "electronic_permittivity": 10.0, "ionic_permittivity": 12.0, "refractive_index": 3.16, "principal_refractive_indices": [2.895, 2.895, 3.644], "birefringence": 0.749, "reflectance_below_the_gap": 0.27, "electronic_polarisability_Å3_per_formula_unit": 55.3, "static_permittivity_tensor": [[13.1, 0, 0], [0, 13.1, 0], [0, 0, 39.9]], "electronic_permittivity_tensor": [[8.38, 0, 0], [0, 8.38, 0], [0, 0, 13.3]], "born_charges_e": [{"site": "Rh", "mean": -0.54, "tensor": [[-0.28, 0, 0], [0, -0.28, 0], [0, 0, -1.06]]}, {"site": "Te", "mean": 1.22, "tensor": [[1.09, 1.03, 1.59], [1.32, 1.09, 0.99], [2.95, 1.49, 1.49]]}, {"site": "Br", "mean": -2.27, "tensor": [[-3.17, 0, 0], [0, -0.99, -0.52], [0, -1.78, -2.63]]}], "infrared_active_frequencies_cm-1": [30, 31, 58, 77, 99, 107, 114, 119, 122, 138, 156, 167, 204, 205], "permittivity_that_each_adds": [0.45, 1.8, 0.1, 6.36, 0.48, 0.14, 0.02, 0.47, 1.12, 0.55, 0.0, 0.48, 0.05, 0.04], "other_optical_frequencies_cm-1": [22, 39, 44, 61, 65, 75, 85, 86, 89, 99, 104, 117, 124, 129, 129, 144, 145, 147, 165, 166, 175, 177, 196, 206], "highest_polar_longitudinal_frequency_cm-1": 207}, "ground_state": {"method": "r²SCAN+rVV10", "program": "dft", "energy_above_hull_meV_per_atom": 0, "magnetic_order": "none"}, "notes_on_the_results": {"notes": ["Of the 12.0 that the ions add to the mean permittivity, 6.36 comes from the vibration at 77 cm⁻¹ (kinetic energy 78% Br and 21% Te), 1.80 from that at 31 cm⁻¹ (90% Br) and 1.12 from that at 122 cm⁻¹ (62% Te and 38% Br). The lowest vibration that adds 0.1 or more is at 30 cm⁻¹ (82% Br and 17% Te), and adds 0.45. The polar vibrations' mean frequency, weighted by what each adds and taken over inverse squares, is 57 cm⁻¹.", "The lowest optical vibration's kinetic energy is 52% Br and 48% Te, and the highest one's 79% Rh and 20% Te.", "The structure's symmetry forbids piezoelectricity.", "The remaining notes are on the crystal's structure and ground state.", "The ground state's band edges weren't searched for again with spin–orbit coupling, so its gap with that may be too wide."], "on_the_method": {"known_error": "In our tests against measurements, in r²SCAN, electronic permittivities over 5, in transition metals' compounds, were typically 16% too high (12 crystals), and static ones from 20 to 40 were 16% off (20, mostly measured at room temperature)."}}, "run_times": {"this_property": ["r²SCAN+rVV10 finite-difference Γ-point phonons with their ground state (20 atoms, 3×3×3 k-mesh): 82 s on 16 vCPUs (AMD EPYC).", "r²SCAN DFPT permittivity and Born charges with their ground state (20 atoms, 3×3×3 k-mesh, 4×4×4 k-mesh for the density and further k-points of its own for the field's response): 2.1 min on 16 vCPUs (AMD EPYC).", "Together these used 56 vCPU-minutes."]}}